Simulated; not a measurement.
{"formula": "ScNi3Ge2", "space_group": "P6/mmm", "property": "electric field gradients and quadrupole couplings", "method": {"name": "r²SCAN", "program": "our DFT code", "known_error": "In our tests on 74 crystals, none a known magnet or with a U, 83 quadrupole couplings lay typically 10% from the measured ones, but small ones can be far off, and in four salts with nearly degenerate d orbitals Fe's Mössbauer splittings were mostly 1.6 to 3 times too large."}, "notes": ["The gradients are for atoms at rest. Vzz is the tensor's principal value of largest size. A coupling is the size of eQVzz/h, for the isotope's tabulated quadrupole moment Q (Stone, IAEA, INDC(NDS)-0833, 2021).", "The gradient at Ni is less sure than the known error says. In our repeats of gradients over 0.3 × 10²¹ V/m² that passed our other checks, our DFT code's and VASP's sizes differed by over a quarter at 17 of 48 sites of Ni and 12 of 44 of Ir, against 4% of all others.", "The gradients are those of the magnetic state, whose order, uneven filling of the orbitals or slight distortion can give a site a gradient or an asymmetry that the structure's symmetry forbids. Where it makes a site's atoms differ, the largest is given. An NQR line leaves out the hyperfine field of that order, which would split it."], "caution": "Some of these results are doubtful; see the notes after them.", "values": {"sites": {"Sc": {"Vzz_1e21_V_per_m2": 0.39, "asymmetry": 0.0, "Vzz_axis": "along c", "isotope": "45Sc", "quadrupole_coupling_size_MHz": 2.09, "highest_NQR_line_MHz": 0.447}, "Ni": {"Vzz_1e21_V_per_m2": -1.6, "asymmetry": 0.22, "isotope": "61Ni", "quadrupole_coupling_size_MHz": 6.25, "highest_NQR_line_MHz": 3.15}, "Ge": {"Vzz_1e21_V_per_m2": -11.6, "asymmetry": 0.0, "isotope": "73Ge", "quadrupole_coupling_size_MHz": 55.0, "highest_NQR_line_MHz": 9.17}}}, "structure": {"cell": {"a": 5.083, "c": 3.718}, "sites": [["Sc", "1a", 0, 0, 0], ["Ni", "3g", 0.5, 0, 0.5], ["Ge", "2c", "1/3", "2/3", 0]], "relaxed_in": "r²SCAN", "starting_structure": "a guess, made by putting other elements into a known structure and scaling its cell"}, "ground_state": {"method": "r²SCAN", "program": "our DFT code", "energy_above_hull_meV_per_atom": 99, "magnetic_order": "ferromagnetic"}, "notes_on_the_results": {"notes": ["At Ni and Ge, a coarser mesh of k-points may change the gradient by up to a quarter, or by 0.04 × 10²¹ V/m² where it is small.", "The remaining notes are on the crystal's structure and ground state.", "Another structure of this formula, one from Alexandria in space group C2/m, lies 91 meV per atom below the crystal.", "DFT often gives a metal weak moments that the real one lacks, so this one's may not be real."]}, "run_times": {"this_property": ["Our DFT code, r²SCAN single point with electric field gradients, 2 runs (6 atoms, spin-polarised): 20 s (2,873 k-points) and 66 s (5,632 k-points) on 16 vCPUs."]}}